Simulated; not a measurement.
{"formula": "Sr4CaAu2O8", "space_group": "I4/mmm", "property": "spin–orbit splittings at the band edges", "method": {"name": "r²SCAN with spin–orbit coupling", "program": "dft", "known_error": "In our tests on 11 semiconductors with no atom heavier than tellurium, r²SCAN's split-off energies were typically 5% under the measured ones (in Carrier and Wei, arXiv:cond-mat/0403409), while its gaps are usually too narrow, and its spin splittings have had only one test against measurement (Sakano et al., arXiv:1205.3005)."}, "notes": ["The bands, and so the gap, were made self-consistent with spin–orbit coupling, with no atom moved.", "The crystal has an inversion, which with time reversal keeps every level twofold, so no band's spins are split.", "Coordinates of k are in the reciprocal axes of the conventional cell.", "The remaining notes are on the crystal's structure and ground state.", "In our tests on compounds of Rh, Ir, Pd, Pt or Au with oxygen or a halogen, the gap in r²SCAN was typically 30 to 50% narrower than HSE06's, which may itself be too wide."], "values": {"r²SCAN_gap_without_the_coupling_eV": 1.59, "r²SCAN_gap_with_the_coupling_eV": 1.59, "valence_top_at": "zone-boundary point k = (1, 0, 0)", "conduction_bottom_at": "zone-boundary point k = (1, 0, 0)", "valence_spin_splitting_meV": 0, "valence_spin_splitting_coefficient_α_eV_Å": 0, "conduction_spin_splitting_meV": 0, "conduction_spin_splitting_coefficient_α_eV_Å": 0}, "structure": {"cell": {"a": 8.222, "c": 6.491}, "sites": [["Sr", "8h", 0.2765, 0.2765, 0], ["Ca", "2a", 0, 0, 0], ["Au", "4d", 0, 0.5, 0.25], ["O", "16n", 0, 0.2533, 0.2351]], "relaxed_in": "r²SCAN", "starting_structure": "a calculated one, made by putting other elements into a structure from the Materials Project or the Crystallography Open Database and relaxing it with the learned potential PET-OMat"}, "ground_state": {"method": "r²SCAN", "program": "dft", "energy_above_hull_meV_per_atom": 42, "magnetic_order": "none"}, "notes_on_the_results": {"notes": ["Without the coupling, neither edge is a threefold level that lies clear of the other bands, so no split-off energy is given."]}, "run_times": {"this_property": ["r²SCAN+SOC single point with band energies (15 atoms, 45 k-points, with a search for the band edges over many further k-points): 18 s on 16 vCPUs (AMD EPYC)."]}}